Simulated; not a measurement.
{"formula": "Ba2Cu3Ge5", "space_group": "Ibam", "property": "Bader charges", "method": {"name": "r²SCAN, with Bader's analysis of the density", "program": "our DFT code", "known_error": "In our tests on over 100 crystals, our DFT code's and VASP's mean charges of an element differed by 0.01 e in the median, and by about 0.3 e at most, in perchlorates, where our DFT code's match a calculation with all the electrons."}, "notes": ["Sites are numbered by element in the order of the structure's list, and are given only where an element's atoms differ by 0.05 e or more.", "A Bader charge is not an oxidation state: in a salt it's usually smaller, and in an alloy it also counts how the atoms share the space.", "Our own script averages the atoms' charges, and gives any maximum of the density on a bond between two like atoms of a non-metal or metalloid to those atoms.", "Electrons between the atoms, as in an electride, count as an atom's unless the density has a maximum there."], "values": {"mean_charges_e": {"Ba": 1.22, "Cu": -0.17, "Ge": -0.39}, "charges_of_unlike_sites_e": {"Cu1": -0.08, "Cu2": -0.21, "Ge1": -0.36, "Ge2": -0.28, "Ge3": -0.5}, "mean_basin_volumes_Å3": {"Ba": 24.4, "Cu": 16.2, "Ge": 21.4}}, "structure": {"cell": {"a": 10.431, "b": 12.573, "c": 6.232}, "sites": [["Ba", "8j", 0.2473, 0.375, 0], ["Cu", "4a", 0, 0, 0.25], ["Cu", "8j", 0.1186, 0.6281, 0], ["Ge", "4b", 0.5, 0, 0.25], ["Ge", "8g", 0, 0.2475, 0.25], ["Ge", "8j", 0.1319, 0.1187, 0]], "relaxed_in": "r²SCAN", "starting_structure": "a calculated one from the Alexandria database"}, "ground_state": {"method": "r²SCAN", "program": "our DFT code", "energy_above_hull_meV_per_atom": 51, "magnetic_order": "none"}, "run_times": {"this_property": ["Our DFT code, r²SCAN single point with Bader charges (20 atoms, 256 k-points): 21 s on 16 vCPUs (AMD EPYC)."]}}